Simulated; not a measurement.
{"formula": "GdMgAg", "space_group": "P-62m", "property": "magnetic ground state among collinear orders", "method": {"name": "r²SCAN", "program": "dft", "known_error": "On compounds whose moments are Gd's in our tests, it told rightly whether a magnet has a net moment or is an antiferromagnet in 74 of 88, and gave a net moment to 14 of the 68 antiferromagnets. Its competing phases and elements may have used one too. Put on one zero, their energies agreed within 0.13 meV per atom in nine of ten, but about one magnetic run in fifty ended in another state."}, "notes": ["The moments are spins alone, and a site's is that within a sphere whose radius is about 0.4 of its atom's shortest bond.", "r²SCAN can choose the wrong magnetic order in a metal."], "caution": "Some of these results are doubtful; see the notes after them.", "structure": {"cell": {"a": 7.59, "c": 4.317}, "sites": [["Gd", "3f", 0.4153, 0, 0], ["Mg", "3g", 0.7588, 0, 0.5], ["Ag", "1a", 0, 0, 0], ["Ag", "2d", "1/3", "2/3", 0.5]], "relaxed_in": "r²SCAN", "starting_structure": "a calculated one from the Open Quantum Materials Database"}, "values": {"magnetic_order": "antiferromagnetic", "kind_of_order_is_decided_in_this_method": false, "net_moment_μB_per_formula_unit": 0.0, "site_moments_μB": {"Gd": [7.33, -7.33, 7.25, -7.25]}, "list_of_orders": [{"order": "parallel spins", "energy_meV_per_magnetic_atom": 0}, {"order": "the ground state's order (spins opposed in 1/3 of the Gd–Gd pairs at 3.96 Å, all at 4.35 Å and 2/3 at 5.40 Å)", "energy_meV_per_magnetic_atom": 7.0}, {"order": "spins opposed in none of the Gd–Gd pairs at 3.96 Å, half at 4.35 Å and none at 5.40 Å", "energy_meV_per_magnetic_atom": 24}, {"order": "spins opposed in 2/3 of the Gd–Gd pairs at 3.96 Å, all at 4.35 Å and 2/3 at 5.40 Å", "energy_meV_per_magnetic_atom": 25}]}, "ground_state": {"method": "r²SCAN", "program": "dft", "energy_above_hull_meV_per_atom": 0}, "notes_on_the_results": {"notes": ["By their coarse meshes of k-points, the list's energies can be several meV off.", "The magnetic order is undecided, since the lowest states are too close to rank with confidence. One of them has a net moment of 8.0 μB per formula unit, and the values are for another. Spins are opposed in 1/3 of the Gd–Gd pairs at 3.96 Å and in all at 4.32 Å.", "This is the lowest state found from nine collinear starts. The list's distances and energies, per Gd, are from rougher runs with fewer k-points, on the structure relaxed from parallel spins. With the two compared states relaxed and with the full k-points, this state lies 0.4 meV per Gd below parallel spins. The list leaves out further states, from +30 up.", "In its magnetic order, a distortion strains the crystal by up to 0.6% and shifts atoms by up to 0.02 Å, which is averaged out in the structure that is given."]}}